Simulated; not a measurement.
{"formula": "NbIrZn", "space_group": "P-62m", "property": "relaxed structure and formation energy", "method": {"name": "r²SCAN", "program": "dft", "known_error": "On alloys and other crystals with few anions or none in our tests, it missed measured formation enthalpies by 0.05 eV per atom and volumes by 1.5% on average. Its competing phases and elements may have used one too. Put on one zero, their energies agreed within 0.13 meV per atom in nine of ten, but about one magnetic run in fifty ended in another state."}, "notes": ["A learned potential took the relaxation's first steps, and DFT finished it. No distortion of lower symmetry was looked for, except any that an order of spins or orbitals brings, so the crystal may be unstable against one.", "The values with spin–orbit coupling rest on a further run, with no atom moved. All the others leave it out.", "The hull is built from a list of measured and predicted phases of these elements, in the same method. Most of those were relaxed by a learned potential and then loosely by DFT, which in a few left the potential's cell as it was.", "In our tests the cohesive energies of 22 transition metals missed by 0.4 eV per atom on average, and a compound carries its elements' errors in proportion.", "The states at the Fermi level are averaged over about 0.1 eV.", "A label such as Ir1 counts that element's sites, in the structure's order.", "The formation energy is relative to bcc Nb, fcc Ir and hcp Zn.", "Our list of phases has no other structure of this formula, so none was compared."], "values": {"formation_energy_eV_per_atom": -0.475, "energy_above_hull_meV_per_atom": 0, "cohesive_energy_eV_per_atom": 5.48, "band_gap_eV": 0.0, "states_at_fermi_level_per_eV_per_atom": 0.75, "unenhanced_sommerfeld_coefficient_mJ_per_K2_per_mol_of_atoms": 1.77, "density_g_per_cm3": 12.74, "volume_Å3_per_atom": 15.23, "magnetic_order": "none", "formation_energy_with_spin_orbit_eV_per_atom": -0.474, "band_gap_with_spin_orbit_eV": 0.0, "states_at_fermi_level_with_spin_orbit_per_eV_per_atom": 0.7, "dimensions_of_bonding": 3, "is_polar": false, "nearest_neighbours_Å": {"Ir–Zn": 2.62, "Nb–Ir": 2.72}, "neighbours": {"Nb": "5 Ir (1 at 2.72 and 4 at 2.76 Å), 6 Zn (4 at 2.88 and 2 at 2.89 Å) and 2 Nb at 2.89 Å", "Ir1": "6 Zn at 2.62 Å, 3 Nb at 2.72 Å and 2 Ir at 2.89 Å", "Ir2": "3 Zn at 2.62 Å, 6 Nb at 2.76 Å and 2 Ir at 2.89 Å", "Zn": "4 Ir at 2.62 Å, 6 Nb (4 at 2.88 and 2 at 2.89 Å) and 2 Zn at 2.89 Å [anticuboctahedron]"}, "lowest_mixture_of_other_formulas": [{"formula": "NbIr2Zn", "space_group": "I4/mmm", "share_of_atoms": 0.606, "formation_energy_eV_per_atom": -0.572, "structure_is_from": "Alexandria"}, {"formula": "NbZn2", "space_group": "P6_3/mmc", "share_of_atoms": 0.273, "formation_energy_eV_per_atom": -0.232, "structure_is_from": "the Materials Project"}, {"formula": "Nb3Ir", "space_group": "Pm-3n", "share_of_atoms": 0.121, "formation_energy_eV_per_atom": -0.487, "structure_is_from": "the Materials Project"}], "energy_above_that_mixture_meV_per_atom": -6}, "structure": {"cell": {"a": 7.402, "c": 2.889}, "sites": [["Nb", "3f", 0.3674, 0, 0], ["Ir", "1a", 0, 0, 0], ["Ir", "2d", "1/3", "2/3", 0.5], ["Zn", "3g", 0.7054, 0, 0.5]], "relaxed_in": "r²SCAN", "before_relaxation": {"source": "a calculated one from the Alexandria database", "space_group": "P-62m", "cell": {"a": 7.49, "c": 2.891}, "sites": [["Nb", "3f", 0.3665, 0, 0], ["Ir", "1a", 0, 0, 0], ["Ir", "2d", "1/3", "2/3", 0.5], ["Zn", "3g", 0.7038, 0, 0.5]]}}, "notes_on_the_results": {"notes": ["The relaxed crystal is itself among the listed phases, one from Alexandria.", "No lower state came from starting with parallel or opposed spins."]}, "run_times": {"relaxation_and_ground_state": ["The learned potential PET-MAD, first guess at the structure, which DFT may not use (9 atoms): 16 s on 4 vCPUs (AMD EPYC).", "r²SCAN single point, 12 runs: from 15 s (9 atoms, 300 k-points, light settings) to 63 s (18 atoms, 150 k-points, spin-polarised, light settings) on 4 vCPUs (AMD EPYC), summing to 5.0 min.", "r²SCAN single point, 5 runs (18 atoms, spin-polarised, light settings): from 13 s (150 k-points) to 52 s (216 k-points) on 16 vCPUs (AMD EPYC), summing to 2.2 min.", "r²SCAN relaxation (9 atoms, 325 k-points, 4 steps): 15 s on 4 vCPUs (AMD EPYC).", "r²SCAN single point with band energies (9 atoms, 378 k-points, bands at 164 k-points): 15 s on 16 vCPUs (AMD EPYC).", "r²SCAN single point with density of states (9 atoms, 160 k-points, 1,280-point k-mesh for the density of states): 22 s on 4 vCPUs (AMD EPYC).", "r²SCAN+SOC single point with density of states (9 atoms, 160 k-points, 1,280-point k-mesh for the density of states): 28 s on 16 vCPUs (AMD EPYC).", "Together these used 71 vCPU-minutes."]}}